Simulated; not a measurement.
{"formula": "Ba2MgS3", "space_group": "Pnma", "property": "band gap under pressure", "method": {"name": "r²SCAN+rVV10, from cells of slightly less and more volume with the shape and atoms relaxed, at 0 K", "program": "dft", "known_error": "In our tests of r²SCAN on nine mostly stiff crystals without moments, the gap's dE/d ln V was on average 1.0 eV from the measured one and its dE/dP 7 meV per GPa, though a soft crystal's error per GPa can be many times that."}, "notes": ["The remaining notes are on the crystal's structure and ground state.", "The gap in r²SCAN+rVV10 is typically 20 to 30% too narrow, by our tests."], "caution": "The crystal's structure or ground state is in some doubt; see the notes after the results.", "values": {"gap_slope_with_pressure_meV_per_GPa": -36.7, "gap_slope_with_log_volume_eV": 1.74, "least_direct_gap_slope_with_log_volume_eV": 1.74, "hydrostatic_bulk_modulus_GPa": 47.4}, "structure": {"cell": {"a": 12.123, "b": 4.272, "c": 12.76}, "sites": [["Ba", "4c", 0.0104, 0.25, 0.1707], ["Ba", "4c", 0.1695, 0.25, 0.5146], ["Mg", "4c", 0.2532, 0.25, 0.7972], ["S", "4c", 0.1353, 0.25, 0.9476], ["S", "4c", 0.2771, 0.25, 0.2026], ["S", "4c", 0.4429, 0.25, 0.8576]], "relaxed_in": "r²SCAN+rVV10", "starting_structure": "a guess, made by putting other elements into another crystal's structure, and relaxing or resizing it with learned potentials"}, "ground_state": {"method": "r²SCAN+rVV10", "program": "dft", "energy_above_hull_meV_per_atom": 13, "band_gap_eV": 2.58, "magnetic_order": "none"}, "notes_on_the_results": {"notes": ["With 2% less and more volume (steps of 0.02 in ln V), and the shape and atoms relaxed, the pressure changes by +0.99 and −0.91 GPa, which is a bulk modulus of 47.4 GPa. Each 1% of volume changes a by 0.36%, b by 0.34% and c by 0.30%.", "The r²SCAN+rVV10 gap changes by −36 meV when squeezed and by +34 meV when stretched, so dE/d ln V is 1.74 eV and dE/dP is −36.7 meV per GPa.", "The gap stays direct, so the least direct gap has nearly the same slope.", "The remaining notes are on the crystal's structure and ground state.", "Another structure of this formula, one from OQMD in space group Pnma too but with its atoms arranged differently, lies 13 meV per atom below the crystal."]}, "run_times": {"this_property": ["r²SCAN+rVV10 relaxation in a fixed cell, 6 runs (24 atoms, 81 k-points): from 14 s (1 step) to 32 s (4 steps) on 16 vCPUs (AMD EPYC), summing to 2.4 min.", "r²SCAN+rVV10 single point with band energies, 3 runs (24 atoms, 20 k-points, bands at 14 k-points): 10 s each on 16 vCPUs (AMD EPYC), summing to 30 s.", "Together these used 46 vCPU-minutes."]}}